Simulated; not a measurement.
{"formula": "Mg2Pd3Zn2", "space_group": "Cmmm", "property": "plasma frequency and Fermi velocity", "method": {"name": "r²SCAN", "program": "The DFT code and BoltzTraP2 26.3.1", "known_error": "In our tests on 28 metals, its plasma frequencies missed the measured ones by 13% in the median and were mostly too high, most of all in the magnets Fe and FeSn, at 1.7 and 2.6 times the measured."}, "notes": ["BoltzTraP2 interpolated the bands from 468 irreducible k-points. The sums over the Fermi surface are at 300 K, without spin–orbit coupling. The plasma frequency is Drude's, unscreened. All electrons are taken to have one mean free path λ, which isn't calculated. Correlations that make electrons heavier are left out."], "structure": {"cell": {"a": 2.944, "b": 24.69, "c": 2.984}, "sites": [["Mg", "4i", 0, 0.071, 0], ["Pd", "2c", 0.5, 0, 0.5], ["Pd", "4j", 0, 0.357, 0.5], ["Zn", "4i", 0, 0.2065, 0]], "relaxed_in": "r²SCAN", "starting_structure": "a calculated one from the Alexandria database"}, "values": {"plasma_frequency_eV": 6.24, "rms_fermi_velocity_1e5_m_per_s": 9.04, "resistivity_times_mean_free_path_1e-16_ohm_m2": 12.6, "lowest_plasma_frequency_eV": 5.61, "highest_plasma_frequency_eV": 7.27, "resistivity_times_mean_free_path_along_best_axis_1e-16_ohm_m2": 11.1, "resistivity_times_mean_free_path_along_worst_axis_1e-16_ohm_m2": 13.6}, "ground_state": {"method": "r²SCAN", "program": "dft", "energy_above_hull_meV_per_atom": 82, "magnetic_order": "none"}, "notes_on_the_results": {"notes": ["The plasma frequency is 7.27 eV along b, 5.70 along a and 5.61 along c, with a root mean square of 6.24. On their own k-mesh, these sums have 0.28 states per eV and atom at the Fermi level.", "The resistivity times λ is 11.1 × 10⁻¹⁶ Ω m² along b, 13.3 along c and 13.6 along a, with a harmonic mean of 12.6."]}, "run_times": {"this_property": ["r²SCAN single point with band energies (7 atoms, 585 k-points, bands at 179 k-points): 16 s on 4 vCPUs (AMD EPYC).", "r²SCAN single point with band energies, 2 runs (7 atoms, 585 k-points): 6 s (bands at 468 k-points) and 10 s (bands at 320 k-points) on 16 vCPUs (AMD EPYC).", "BoltzTraP2, band interpolation and Boltzmann transport, 2 runs (7 atoms, 7 bands): 10 s (179 irreducible k-points) and 12 s (468 irreducible k-points) on 4 vCPUs (AMD EPYC).", "Together these used 6.8 vCPU-minutes."]}}